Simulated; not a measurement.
{"formula": "MgAl2O4", "space_group": "Fd-3m", "property": "sound speeds, the Debye temperature, and rough estimates of the thermal conductivity", "method": {"name": "Christoffel's equation for sound, starting from the crystal as relaxed in r²SCAN+D4", "program": "dft", "run_in": "r²SCAN+D4", "by_quantity": ["Debye temperature, longitudinal speed of sound, transverse speed of sound: r²SCAN+D4, from the elastic constants"], "in_general": "The elastic constants, from strained cells in the ground state's own method, give the speeds and the Debye temperature. Cahill's model gives the conductivity of a glass, and Slack's formula a rough one for the crystal, with no scattering calculated and the anharmonicity guessed from Poisson's ratio. In our test on 51 measured crystals, with r²SCAN's elastic constants, Slack's was typically off by a factor of 2.6, either way. The ground state's own program gives the stresses. Our own scripts fit the elastic constants to them, and apply the published formulas."}, "structure": {"origin_choice": 2, "cell": {"a": 8.064}, "sites": [["Mg", "8a", 0.125, 0.125, 0.125], ["Al", "16d", 0.5, 0.5, 0.5], ["O", "32e", 0.2635, 0.2635, 0.2635]], "relaxed_in": "r²SCAN+D4", "starting_structure": "a measured one from the Crystallography Open Database"}, "values": {"longitudinal_sound_speed_of_a_polycrystal_in_km/s": 9.81, "shear_sound_speed_of_a_polycrystal_in_km/s": 5.46, "Debye_mean_of_the_sound_speeds_in_km/s": 5.99, "highest_sound_speed_in_any_direction_in_km/s": 10.68, "lowest_sound_speed_in_any_direction_in_km/s": 4.14, "acoustic_impedance_of_a_polycrystal_in_MRayl": 35.4, "Debye_temperature_from_the_elastic_constants_in_K": 846, "least_lattice_thermal_conductivity_at_300_K_by_Cahill's_model_in_W/(m_K)": 1.67, "lattice_thermal_conductivity_at_300_K_by_Slack's_formula_in_W/(m_K)": 17.7}, "notes_on_the_results": {"notes": ["Sound, from the elastic constants by the DFT code's r²SCAN+D4: in a polycrystal 9.81 km/s lengthwise and 5.46 in shear, from a bulk modulus of 203 GPa, a shear modulus of 108 GPa and a density of 3.60 g/cm³. Its acoustic impedance is 35.4 MRayl.", "The three waves' speeds in km/s are 8.91, 6.57 and 6.57 along a. Over all directions they range from 4.14 to 10.68.", "Debye temperature: 846 K, from a mean speed of 5.99 km/s, which is over the single crystal's directions and weights the slowest waves most.", "Cahill's model gives 1.67 W/(m K) at 300 K for the conductivity that its lattice would have as a glass, which is roughly the least that it could have.", "Slack's formula gives 18 W/(m K) at 300 K, for 14 atoms in the primitive cell and a Grüneisen parameter of 1.63, which is only guessed from Poisson's ratio, 0.28. No scattering of phonons was calculated.", "A scan of these strained cells with the program dftd4 found no sharp step in D4."]}, "run_times": {"this_calculation": ["r²SCAN+D4 relaxation in a fixed cell for the elastic constants, 3 runs (14 atoms, 5×5×5 k-mesh): from 5 s (1 step) to 29 s (5 steps) on 4 vCPUs (Intel Xeon), summing to 52 s.", "dftd4, D4 dispersion coefficients under strain (14 atoms): 2 s on 4 vCPUs (AMD EPYC).", "Together these used 3.6 vCPU-minutes."]}}